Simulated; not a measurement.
{"formula": "InGa2N3", "space_group": "Cc", "property": "band gap", "method": {"name": "HSE06, without phonons or spin–orbit coupling, but for the values that name the coupling", "program": "dft", "known_error": "In our tests on 150 semiconductors to which it gave 1 to 4 eV, HSE06 missed the measured gap by 0.3 eV on average, and was up to about 1 eV too narrow in ionic ones."}, "values": {"band_gap_eV": 1.92, "gap_type": "direct", "valence_top_at": "Γ", "conduction_bottom_at": "Γ", "least_direct_gap_eV": 1.92, "band_gap_with_spin_orbit_eV": 1.92}, "structure": {"cell": {"a": 5.701, "b": 9.916, "c": 5.679, "beta": 109.04}, "sites": [["In", "4a", 0, 0.0869, 0], ["Ga", "4a", 0.0009, 0.4173, 0.9982], ["Ga", "4a", 0.4985, 0.2455, 0.9978], ["N", "4a", 0.359, 0.4033, 0.1035], ["N", "4a", 0.3635, 0.2354, 0.6303], ["N", "4a", 0.3991, 0.0815, 0.1325]], "relaxed_in": "r²SCAN", "starting_structure": "a calculated one from the Alexandria database"}, "ground_state": {"method": "r²SCAN", "program": "dft", "energy_above_hull_meV_per_atom": 37, "band_gap_eV": 1.16, "magnetic_order": "none"}, "notes_on_the_results": {"notes": ["Spin–orbit coupling doesn't change the gap in r²SCAN on this structure, and so is taken not to change HSE06's.", "The remaining notes are on the crystal's structure and ground state.", "Another structure of this formula, one from the Materials Project in space group Cmc2_1, lies 25 meV per atom below the crystal."]}, "run_times": {"this_property": ["HSE06 single point with band energies (12 atoms, 5×5×5 k-mesh, bands at 2 k-points): 44 s on 16 vCPUs (AMD EPYC).", "r²SCAN+SOC single point with band energies (12 atoms, 4×4×4 k-mesh, with a search for the band edges over many further k-points): 33 s on 16 vCPUs (AMD EPYC).", "Together these used 21 vCPU-minutes.", "Of these, the runs added for a study of the band edges with spin–orbit coupling (methods run: r²SCAN+SOC) used 8.8 vCPU-minutes.", "A calculation may also rest on runs that weren't added for it."]}}